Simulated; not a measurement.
{"formula": "MoNiAsO", "space_group": "Pmmn", "property": "Bader charges", "method": {"name": "r²SCAN, with Bader's analysis of the density", "program": "our DFT code", "known_error": "In our tests on over 100 crystals, our DFT code's and VASP's mean charges of an element differed by 0.01 e in the median, and by about 0.3 e at most, in perchlorates, where our DFT code's match a calculation with all the electrons."}, "notes": ["A Bader charge is not an oxidation state: in a salt it's usually smaller, and in an alloy it also counts how the atoms share the space.", "Our own script averages the atoms' charges, and gives any maximum of the density on a bond between two like atoms of a non-metal or metalloid to those atoms.", "Electrons between the atoms, as in an electride, count as an atom's unless the density has a maximum there."], "values": {"mean_charges_e": {"Mo": 1.53, "Ni": 0.02, "As": -0.47, "O": -1.08}, "mean_basin_volumes_Å3": {"Mo": 12.0, "Ni": 11.2, "As": 16.1, "O": 8.8}}, "structure": {"origin_choice": 2, "cell": {"a": 3.041, "b": 3.663, "c": 8.636}, "sites": [["Mo", "2a", 0.25, 0.25, 0.1505], ["Ni", "2b", 0.25, 0.75, 0.5517], ["As", "2a", 0.25, 0.25, 0.6993], ["O", "2b", 0.25, 0.75, 0.0151]], "relaxed_in": "r²SCAN", "starting_structure": "a calculated one from the Open Quantum Materials Database"}, "ground_state": {"method": "r²SCAN", "program": "our DFT code", "energy_above_hull_meV_per_atom": 371, "magnetic_order": "none"}, "notes_on_the_results": {"notes": ["The remaining notes are on the crystal's structure and ground state.", "The crystal's relaxation began in space group P4/nmm with 8 atoms in the primitive cell, and didn't keep that symmetry."]}, "run_times": {"this_property": ["Our DFT code, r²SCAN single point with Bader charges (8 atoms, 880 k-points): 42 s on 4 vCPUs (Intel Xeon)."]}}